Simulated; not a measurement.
{"what": "Modifying a surface, as before an etch: NH₂ replaced by Cl, on a rearranged form of amorphous Si₃N₄ with NH₂ and NH", "coverage": "3 exchanges in the cell, which is 2.6 per nm²", "series": "The coverage changes, through 1, 2 and 3 in the cell.", "method": "Plane-wave PAW DFT in our DFT code, with a smooth cutoff centred on 570 eV, a Γ-centred 2×2 mesh, a dipole correction, and Gaussian smearing of 0.02 eV, extrapolated to zero. Slabs and gases were relaxed in r²SCAN+rVV10. RPBE, rev-vdW-DF2 and HSE06 are single points on the r²SCAN+rVV10 structures and lattice, and of those only rev-vdW-DF2 has dispersion. The cell keeps the untreated lattice, so a modified layer can be strained. Energies have no zero-point, thermal or spin–orbit terms, and none is a barrier. Each slab's energy had a search for lower electronic states, spin-polarised ones included (a lighter one in HSE06). Each gas is the lowest of a few shapes, in each functional's own lowest spin, which needn't be the measured ground state.", "starting_surface": "H₂₈N₄₆Si₃₁, over 116.4 Å². The slab was cut from a glass that learned NEP potentials quenched from the melt, and that r²SCAN+rVV10 relaxed to zero stress. Its lower part is held, and the cut bonds there are capped with H. The learned PET-MAD-S 1.6 annealed both the glass and the slab's top, and r²SCAN+rVV10 then chose among several forms. This is one patch of 1.2 nm² of one glass, whose sites differ from each other and from other patches'. Its top has tetrahedra that share an edge, which may be unusually reactive. All that, and any count in its name, describes the surface as it was first made. A further search with nothing added, on learned potentials and then in DFT, found a rearranged form, which is the start here. Its energy against the first, in eV a cell, is -2.94 in r²SCAN+rVV10, -3.68 in RPBE and -2.88 in rev-vdW-DF2. Back bonds broken: 8 Si–N. New ones: 6 Si–N. It has 4 more NH and 2 fewer NH₂. Pairs of tetrahedra that share an edge, which may be unusually reactive: 7, against 5 at first. Atoms other than H, N, O, S and halogens that lie over 1.2 Å from the first places that they best match: 5 Si (up to 2.5 Å; 2 lifted, by up to 2.4). Its top, from which heights count, lies 0.6 Å above the first form's. A real surface needn't have this form.", "search": "Basin hopping with short anneals, on the learned potentials PET-MAD-XS and PET-MAD-S (1.6), which have no spin, tried 4,886 structures, with the added atoms on the surface, in its bonds and beneath it. The lowest from a search that began on the surface as it was first made was a start and a candidate too. The lowest structures with other added elements were also tried here, first on a learned potential. The surface's own atoms could move, but none was added or lost beyond the exchange, which fixes only the net composition. A structure didn't count if a molecule had come off (but for a hydride that hydrogen bonds hold), if two like added atoms had bonded, if one lay among the held atoms, or if it stood over 6 Å above the starting top. DFT calculated 8 of them and relaxed 2, with PET-MAD-S choosing the optimiser's steps. The lowest in this cell needn't be the real surface's form, nor one that it can reach.", "known_errors": "This surface's values haven't been checked against measurements. On elemental metals, r²SCAN+rVV10 overbound 14 measured adatoms by a mean 12% of their bonds (0.41 eV), and RPBE erred by 5%. Against nine measured enthalpies of reactions among main-group gases, the bare electronic energies were off by a mean 2% (0.16 eV) in r²SCAN+rVV10, 8% in RPBE, 5% in rev-vdW-DF2 and 2% in HSE06. Against four of tungsten's fluorides, which also lack spin–orbit coupling, r²SCAN+rVV10 overbound by a mean 7% (0.9 eV). Removal energies haven't been checked against measurements, and aren't etch rates. They can jump by several eV between coverages, with how well the hole heals. Of about 1,600 whose remaining atoms another calculation also reached, a fifth were over 10% lower with the rest in its lowest known form. RPBE's removal energies can be far below the others'. In one test each on Si, TiN and HfO₂, relaxing the slabs in RPBE at its own volume raised them by 1, 5 and 19% (up to 0.65 eV), which closed under a fifth of that difference. A second search, twice as hard and from another seed, ended over 0.05 eV a cell above or below the first in 3 of 78 plain overlayers, and in 33 of 76 rebuilt layers. Those 33 differed by a median 3% of the mean reaction energy (0.04 eV), and four by over 10%. On the same structures and one k-point, VASP differed from our DFT code by a mean 0.7% in both 173 reaction energies (0.01 eV) and 100 removal energies (0.03 eV).", "lowest_structure_in_r²SCAN+rVV10": "The added atoms lie on the surface, and break none of its back bonds.", "reaction_energies_eV (negative is downhill)": [{"reaction": "NH₂(surface) + HCl(g) → Cl(surface) + NH₃(g)", "mean_from_the_starting_surface": {"r²SCAN+rVV10": -0.41, "RPBE": -0.45, "rev-vdW-DF2": -0.39, "HSE06": -0.4}, "methods_on_its_sign": "they agree", "mean_from_2_to_3_in_the_cell": {"r²SCAN+rVV10": -0.28, "RPBE": -0.3, "rev-vdW-DF2": -0.26, "HSE06": -0.26}}, {"reaction": "NH₂(surface) + 1/2 Cl₂(g) → Cl(surface) + 1/2 N₂(g) + H₂(g)", "mean_from_the_starting_surface": {"r²SCAN+rVV10": -0.37, "RPBE": -0.55, "rev-vdW-DF2": -0.41, "HSE06": -0.27}, "methods_on_its_sign": "they agree"}], "the_modified_layer": {"about": "All in r²SCAN+rVV10, as means over each group. For the surface's own atoms, two numbers are the values before and after the modification. Bonds are judged by distance. A back bond joins two of the starting surface's atoms, other than H and terminal groups, and counts as broken once it's 25% longer or another atom has gone into it. ICOHP (more negative for a stronger covalent bond, and not a bond energy) and the bond order ICOBI come from our DFT code's own, still provisional projection, and compare only between bonds of the same elements. Bader's charges are left out where their basins are in doubt. Löwdin's depend on the projection, and show only trends.", "added_atoms": [{"atoms": "3 Cl, bonded to 1 Si", "height_over_those_Å": 1.48, "Bader_charge_e": -0.8, "Löwdin_charge_e": -0.26, "Cl–Si": {"length_Å": 2.063, "ICOHP_eV": -7.5, "ICOBI": 0.84}}], "lowest_and_highest_added_atom_over_the_starting_top_Å": [-1.95, -0.5], "mean_distance_to_the_nearest_like_added_atom_Å": {"Cl": 3.8}, "the_surface's_atoms": [{"atoms": "3 Si, bonded to 1 Cl of the added atoms", "rise_Å": 0.0, "Bader_charge_e": [3.21, 3.17], "change_of_Löwdin_charge_e": -0.09, "back_bonds_an_atom": {"before": 3.0, "kept": 3.0}, "kept_back_bonds": {"to": "N", "length_Å": [1.732, 1.717], "ICOHP_eV": [-7.99, -8.04], "ICOBI": [0.788, 0.811]}}], "broken_back_bonds_in_the_cell": 0}, "levels_eV": {"about": "The edges are the highest filled and lowest empty levels on the mesh, from the vacuum over the top face. The whole slab's are often states of its untreated back, so the upper half's take only levels with a third or more of their weight above about the starting slab's middle, and can jump by 1 eV or more as a level crosses that share. They are a thin slab's, which may be surface states, and aren't the bulk's ionisation energy or electron affinity.", "edges": {"r²SCAN+rVV10": {"before": {"whole_slab": [-4.54, -0.8], "upper_half": [-4.82, -0.8]}, "after": {"whole_slab": [-5.5, -1.45], "upper_half": [-5.5, -1.45]}}, "HSE06": {"before": {"whole_slab": [-5.15, -0.81], "upper_half": [-5.43, -0.81]}, "after": {"whole_slab": [-6.12, -1.28], "upper_half": [-6.13, -1.28]}}}, "rise_of_the_vacuum_level_over_the_held_atoms'_potential": {"r²SCAN+rVV10": 0.99, "RPBE": 0.97, "rev-vdW-DF2": 0.96, "HSE06": 1.0}}, "other_structures": {"others_that_r²SCAN+rVV10_relaxed_to_within_0.01_to_0.2_eV_a_cell": 0, "some_with_other_sites_or_bonds (which needn't be the next lowest)": [{"r²SCAN+rVV10_energy_above_this_one_eV_a_cell": 0.68, "added_atoms": "3 Cl bonded to 1 Si. Broken bonds of the surface's own: 1. New ones: 1."}]}, "structure": {"about": "Relaxed in r²SCAN+rVV10, in Cartesian Å, and without its 57 deepest atoms.", "cell": [[10.728, 0.0, 0.0], [0.593, 10.854, 0.0], [0.0, 0.0, 29.0]], "added": ["Cl 9.08 10.37 11.62", "Cl 0.88 1.81 11.33", "Cl 8.35 3.26 10.18"], "others": ["H 6.07 9.98 11.32", "H 4.63 2.41 11.14", "H 1.97 5.01 10.99", "N 3.88 1.84 10.75", "H 2.90 10.49 10.54", "N 6.29 10.39 10.42", "Si 2.44 2.67 10.27", "N 2.23 4.38 10.25", "H 5.69 8.24 9.99", "Si 7.97 10.20 9.90", "Si 4.34 0.47 9.78", "N 3.42 10.49 9.67", "H 8.75 5.66 9.48", "N 5.97 7.85 9.10", "H 10.18 4.25 9.06", "N 8.69 8.88 8.97", "N 7.46 0.64 8.87", "N 8.58 6.13 8.60", "Si 1.71 4.39 8.58", "Si 7.62 7.57 8.57", "N 2.21 2.65 8.55", "Si 8.34 2.03 8.51", "Si 2.53 9.82 8.35", "N 10.77 4.65 8.33", "N 0.81 10.09 8.29", "N 4.71 1.04 8.18", "N 3.07 8.13 8.16", "Si 10.22 9.01 7.91", "N 9.86 1.76 7.88", "H 5.50 3.69 7.86", "Si 4.78 7.79 7.80", "H 10.48 2.56 7.77", "N 11.00 7.45 7.70", "N 4.51 3.71 7.65", "Si 3.61 2.28 7.58", "Si 6.32 0.92 7.58", "Si 10.00 6.02 7.56", "N 2.37 5.50 7.41", "N 7.21 2.40 7.28"]}, "run_times": ["r²SCAN+rVV10 relaxation of the starting surface in our DFT code, with other functionals' single points, 2 runs (105 atoms): 274 to 1,083 s each on 16 vCPUs (AMD EPYC).", "r²SCAN+rVV10 relaxations of a gas in our DFT code, with other functionals' single points, 5 runs (2 to 4 atoms): 29 to 291 s each on 8 vCPUs (AMD EPYC).", "relaxations with the treatment undone, on the learned potential PET-MAD-S (1.6): 749 s on 16 vCPUs (AMD EPYC 9755).", "HSE06 single points in our DFT code, from r²SCAN+rVV10's states, 2 runs (99 to 105 atoms): 25 to 32 s each on one H100.", "basin hopping on the learned potentials PET-MAD-XS and PET-MAD-S (1.6), 2 runs (99 atoms): 1,370 to 1,766 s each on 16 vCPUs (AMD EPYC, Intel Xeon).", "r²SCAN+rVV10 relaxations of a coverage's candidates in our DFT code, with other functionals' single points (99 atoms): 896 s on 16 vCPUs (AMD EPYC 9755).", "relaxations with a learned potential, and not DFT, 2 runs (99 atoms): 1 s each on one shared H100.", "a look for atoms to remove, on the learned potential PET-MAD-S (1.6): 1 s on 16 vCPUs (Intel Xeon 6975P-C)."]}